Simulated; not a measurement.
{"formula": "AuInSe2", "space_group": "P-42_1m", "property": "Mössbauer parameters", "of": {"nucleus": "197Au"}, "method": {"name": "r²SCAN+rVV10", "program": "dft", "known_error": "Those of linear gold(I) were 11 to 38% too small, and those of square-planar gold(III) up to 1.9 mm/s off, most of all where the measured one is near zero."}, "notes": ["Spin–orbit coupling is left out, which can move the gradients at and beside Au and In. In our tests it moved some heavy elements' by next to nothing, and Bi's in Bi₂Se₃ by over half.", "The remaining notes are on the crystal's structure and ground state.", "The gap in r²SCAN+rVV10 is typically 20 to 30% too narrow, by our tests.", "With spin–orbit coupling a gap in r²SCAN+rVV10 is usually too narrow, so it needn't be nearer the real one than the gap without."], "caution": "The crystal's structure or ground state is in some doubt; see the notes after the results.", "values": {"sites": {"Au": {"isomer_shift_mm_per_s": null, "quadrupole_splitting_mm_per_s": -5.36, "Vzz_1e21_V_per_m2": -49.6, "asymmetry": 0.33, "Vzz_axis": "at right angles to c (towards a neighbouring Se)"}}}, "structure": {"cell": {"a": 5.818, "c": 6.338}, "sites": [["Au", "2c", 0, 0.5, 0.3031], ["In", "2a", 0, 0, 0], ["Se", "4e", 0.2077, 0.7077, 0.742]], "relaxed_in": "r²SCAN+rVV10", "starting_structure": "a calculated one from the Alexandria database"}, "ground_state": {"method": "r²SCAN+rVV10", "program": "dft", "energy_above_hull_meV_per_atom": 23, "magnetic_order": "none"}, "notes_on_the_results": {"notes": ["The parameters are for atoms at rest. Velocities are for the γ ray of 77.3 keV. The splitting has the sign of eQVzz, for the ground level's tabulated quadrupole moment Q of +547 mb (Stone, IAEA, INDC(NDS)-0833, 2021).", "At Au the isomer shift comes out as +2.16 mm/s.", "By Löwdin's projections in the DFT code, Au's d orbitals hold 9.71 electrons, and dxy + dx²−y² − (dxz + dyz)/2 − dz² is +0.19, with z along the axis of Vzz. These counts move charge from anions to cations, so they compare only between sites with like neighbours, and to about 0.03 electron. A positive imbalance makes Vzz more positive, but uneven p orbitals, which aren't counted, often outweigh it.", "The isomer shift is against a source in Pt, from the density at the nucleus by a straight line that is fitted to the measured shifts of 12 sites. It misses those by nearly a fifth of their range, so the shift isn't given as a value.", "The remaining notes are on the crystal's structure and ground state.", "Another structure of this formula, one from OQMD in space group I-42m, lies 7 meV per atom below the crystal."]}, "run_times": {"this_property": ["r²SCAN+rVV10 single point with electric field gradients (8 atoms, 192 k-points): 34 s on 4 vCPUs (Intel Xeon).", "r²SCAN+rVV10 single point (8 atoms, 192 k-points): 20 s on 4 vCPUs (AMD EPYC).", "Together these used 3.6 vCPU-minutes."]}}